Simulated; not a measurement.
{"material": "amorphous AlScO₃ on GaAs", "family": "amorphous insulators on silicon, germanium and other cubic channels", "design": {"channel": "GaAs", "host": "Al", "guest": "Sc", "share": 0.5, "nitrogen": 0}, "what": "band alignment of amorphous AlScO₃ and GaAs(001), as the mean of 10 stacks", "method": "A stack is periodic, with two abrupt interfaces on GaAs(001), and has no native oxide, interlayer or hydrogen. No fixed charge is added. Both of the channel's faces end in Ga. The insulator has just enough extra anions to take the electrons of the faces' cut bonds. The insulator was melted and quenched between the faces by the learned potential PET-MAD, with every mass set to 25 u, under restraints that keep the channel whole, its back bonds free of anions, the anions apart and the film unpolarised. Then r²SCAN relaxed it for up to about eight steps at one k-point, with the channel's inner planes held, and lined up the two sides by the potentials at their atoms. The insulator's edges are medians over 6 cells of the glass alone, which PET-MAD quenched and r²SCAN relaxed. They are from PBE0 with 1/ε∞ of exact exchange, in one snapshot of PET-MAD's zero-point and 300 K vibrations. The channel's edges are HSE06's at r²SCAN's lattice, with the valence edge raised as spin–orbit coupling raises r²SCAN's. The code is our DFT code, but for the channel's lattice and spin–orbit shift and the glass's ε∞, which are VASP's. VASP is version 6.6.1, in our patched build r9 for the channel, and our patched build r10 for the permittivity. Stacks and cells of the glass are tested by their structures, with limits of our own, and those that fail are left out of the means. A stack fails if no chain of bonds leads through its insulator, if it holds a molecule of N₂, or if it partly crystallised. A cell of the glass fails for either of the last two reasons, and also counts as partly crystallised if neighbouring cations' bond-order vectors q₆ overlap by over 0.5 on average. One with a bond between two anions is also run in r²SCAN on 2×2×2 k-points, and fails unless it has a gap of at least 0.5 eV there. Any that fail several tests are counted under only one. The method's own check against measurements was made without these tests. PET-MAD gives forces in two ways, as the gradient of its energy and by a quicker direct prediction, which needn't agree with it. The glass alone was quenched with the gradient. The stacks, and the glasses in the method's own check against measurements, were quenched with the direct forces. On average, the middles of the stacks' films are 91% as dense as the glass. The optical permittivity is from r²SCAN in VASP.", "check_against_measurements": {"summary": "This method failed its check, against internal photoemission from one group on 12 channels and photoemission from seven groups on silicon. Between channels, a change in the insulator's conduction edge over the channel's valence edge was 0.68 eV off (root mean square), where 0.5 was allowed and predicting no change gives 0.70. A change of insulator was 0.69 eV off for electrons, against 0.64, and 0.87 for holes, against 0.92. Without silica, both were about twice as far off as predicting no change. Against internal photoemission, the conduction edges of insulators other than silica lay 0.5 eV too low on silicon, on average, and 0.5 eV too high on germanium. Barriers for holes were 0.7 eV too high on average, and Al₂O₃'s and HfO₂'s on silicon 0.9 to 2.3 eV too high. Nine of the alloy channels weren't compared, SiGe among them. The channel's gap, which the barrier for electrons subtracts, is unchecked, as are the density, the permittivity and the bonds.", "properties": {}}, "caveats": ["The potential feels no long-range field, and it sets where the ions near the interface end up, and so the interface's dipole. Melting eight pairs again in r²SCAN moved their mean barriers by up to 0.7 eV, and the standard errors leave that out.", "A stack has a gap if r²SCAN gives it over 0.3 eV at its one k-point. The others are averaged in, and the mean is unsound if they are the majority.", "By our own rule, a cell is partly crystallised if its cations' strongest Bragg peak is over half a perfect crystal's. Glassy ones have 0.15 to 0.4 of it, and some lie between.", "The hybrid's gaps of these glasses can miss those of real films by about 2 eV either way. Silica's is 9.9 eV against a measured 8.9 (Afanas'ev and Stesmans, 2000)."], "against_photoemission": "This very pair wasn't compared. In the check's Al₂O₃ on GaAs, the insulator's conduction edge over the channel's valence edge is 0.12 eV below one group's measured value, and the barrier for holes is 1.19 eV above what follows from that group's gap of the insulator. In the check's AlLaO₃ on GaAs, the insulator's conduction edge over the channel's valence edge is 0.48 eV above one group's measured value, and the barrier for holes is 0.13 eV below what follows from that group's gap of the insulator. This design may miss by another amount.", "percent_of_stacks_with_a_gap": 100.0, "channel_gap_ev": 1.231, "values": {"electron_barrier_ev": 2.401, "hole_barrier_ev": 2.931, "insulator_gap_ev": 6.564, "density_g_cm3": 3.316, "optical_permittivity": 3.418}, "standard_errors_of_sampling": {"electron_barrier_ev": 0.095, "hole_barrier_ev": 0.083, "insulator_gap_ev": 0.139, "density_g_cm3": 0.032, "optical_permittivity": 0.026}, "standard_deviation_between_stacks_ev": 0.15, "with_the_glass_edges_from": {"r2scan": {"electron_barrier_ev": 1.537, "hole_barrier_ev": 1.662}, "hse06": {"electron_barrier_ev": 1.946, "hole_barrier_ev": 2.425}, "dielectric_dependent_pbe0_at_rest": {"electron_barrier_ev": 2.445, "hole_barrier_ev": 3.062}}, "tests_of_the_structures": {"stacks": {"calculated": 10, "passed": 10}, "cells_of_the_glass": {"calculated": 6, "passed": 6}}, "definitions": "The barrier for holes is the channel's valence edge less the insulator's, and that for electrons is the insulator's conduction edge less the channel's. By our own rule, the glass's valence edge passes over one filled level for every 20 anions, which in oxides usually puts it 0.2 to 0.7 eV under the highest, and with nitrogen can put it further. Its conduction edge passes over up to as many empty levels that are spread over fewer than ten atoms.", "run_times": ["r²SCAN and HSE06 on the channel's crystal in our DFT code (8 atoms): 46 s on 16 vCPUs (Intel Xeon).", "melt and quench of the insulator on the channel with PET-MAD, 10 runs (245 atoms): 588 to 1,411 s each on 16 vCPUs (AMD EPYC, Intel Xeon).", "r²SCAN relaxation of the stack in our DFT code, 10 runs (245 atoms): 208 to 776 s each on 16 vCPUs (AMD EPYC, Intel Xeon).", "melt, quench and vibrations of the glass with PET-MAD, on its energy's gradient, 6 runs (115 atoms): 4,262 to 4,514 s each on 4 vCPUs (AMD EPYC).", "r²SCAN relaxation of the glass in our DFT code, 6 runs (115 atoms): 136 to 219 s each on 16 vCPUs (AMD EPYC, Intel Xeon).", "levels of the glass in our DFT code, once with HSE06 and twice with dielectric-dependent PBE0, 6 runs (115 atoms): 196 to 731 s each on 16 vCPUs (AMD EPYC, Intel Xeon)."]}